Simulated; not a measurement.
{"formula": "Nb6NiIr", "space_group": "Pm-3", "property": "orbital make-up of the electronic states", "method": {"name": "r²SCAN, with Löwdin's projections of the states", "program": "our DFT code", "known_error": "In our tests on 61 crystals, our DFT code and VASP agreed within 0.05 eV on a centre and 1 point on a share nine times in ten, but another choice of orbitals often changes a share by 10 to 60% of itself, and typically moves a centre by 0.1 eV, or by 0.3 for an early metal's d and 0.7 for a metal's p."}, "notes": ["Our DFT code projects the states on free atoms' orbitals, made orthogonal by Löwdin's method, and our own script averages over energy, so counts and shares are approximate.", "A shell's centre is the mean energy of the middle 80% of its filled states, over all its element's atoms, and its marks are the means around their 10% and 90% points. Its count includes its share of the bonds, so a formally empty shell has one too.", "Energies are from the Fermi level, and states are counted down to −12 eV, or −17 for Nb 4d. A shell may have gaps between its marks, so its centre is a mean and needn't be a level. Weight in a distant band can pull a mark far out, and the centre too.", "Densities of states are of both spins, and are converged to about 5%, except beside narrow peaks and in dips. Those at the Fermi level are averaged over about 0.1 eV, so beside a steep edge they take in its tail.", "The rest of the states lies in shells that aren't named, such as most elements' outer s, or in no orbital, as between the atoms. Most metals' empty p shells aren't projected on, so their neighbours' counts and shares take in part of that weight.", "These states are calculated without spin–orbit coupling, which would split Ir 5d."], "structure": {"cell": {"a": 5.111}, "sites": [["Nb", "6f", 0.2498, 0, 0.5], ["Ni", "1a", 0, 0, 0], ["Ir", "1b", 0.5, 0.5, 0.5]], "relaxed_in": "r²SCAN", "starting_structure": "a calculated one, made by putting other elements into a structure from the Materials Project or the Crystallography Open Database and relaxing it with the learned potential PET-OMat"}, "values": {"filled_shells": {"Nb 4d": {"electrons_per_atom": 4.2, "centre_eV": -2.27, "lower_mark_eV": -4.5, "upper_mark_eV": -0.6}, "Ni 3d": {"electrons_per_atom": 8.7, "centre_eV": -2.11, "lower_mark_eV": -3.0, "upper_mark_eV": -0.8}, "Ir 5d": {"electrons_per_atom": 7.8, "centre_eV": -3.62, "lower_mark_eV": -4.6, "upper_mark_eV": -1.6}}, "states_at_the_fermi_level_per_eV_per_atom": 0.72, "mean_states_per_eV_per_atom_in_ranges_from_the_fermi_level": {"−1.5 to 0 eV": 1.04, "−0.3 to 0 eV": 0.74, "0 to 0.3 eV": 0.76, "0 to 1.5 eV": 0.89}, "shares_at_the_fermi_level_percent": {"Nb 4d": 70, "Ni 3d": 20, "Ir 5d": 4, "the rest": 6}, "states_at_the_fermi_level_per_eV_per_atom_of_its_element": {"Nb 4d": 0.67, "Ni 3d": 1.15, "Ir 5d": 0.22}}, "ground_state": {"method": "r²SCAN", "program": "our DFT code", "energy_above_hull_meV_per_atom": 30, "magnetic_order": "none"}, "notes_on_the_results": {"notes": ["Within 1.5 eV of the Fermi level the density of states, per eV and atom and averaged over about 0.1 eV, is highest (1.54) at −1.40 eV. It stays above half of that from −2.93 to −0.68 eV, which reaches beyond those 1.5 eV. Within 1.5 eV of the Fermi level it is lowest (0.46) at the upper end of that range."]}, "run_times": {"this_property": ["Our DFT code, r²SCAN single point with density of states (8 atoms, 7×7×7 k-mesh, 13×13×13 k-mesh for the density of states): 26 s on 4 vCPUs (AMD EPYC)."]}}